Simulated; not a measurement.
{"formula": "NbV4W", "space_group": "F-43m", "property": "plasma frequency and Fermi velocity", "method": {"name": "r²SCAN", "program": "The DFT code and BoltzTraP2 26.3.1", "known_error": "In our tests on 28 metals, its plasma frequencies missed the measured ones by 13% in the median and were mostly too high, most of all in the magnets Fe and FeSn, at 1.7 and 2.6 times the measured."}, "notes": ["BoltzTraP2 interpolated the bands from 84 irreducible k-points. The sums over the Fermi surface are at 300 K, without spin–orbit coupling. The plasma frequency is Drude's, unscreened. All electrons are taken to have one mean free path λ, which isn't calculated. Correlations that make electrons heavier are left out."], "structure": {"cell": {"a": 7.043}, "sites": [["Nb", "4a", 0, 0, 0], ["V", "16e", 0.625, 0.625, 0.625], ["W", "4c", 0.25, 0.25, 0.25]], "relaxed_in": "r²SCAN", "starting_structure": "a calculated one from the Open Quantum Materials Database"}, "values": {"plasma_frequency_eV": 3.31, "rms_fermi_velocity_1e5_m_per_s": 5.07, "resistivity_times_mean_free_path_1e-16_ohm_m2": 23.7}, "ground_state": {"method": "r²SCAN", "program": "dft", "energy_above_hull_meV_per_atom": 0, "magnetic_order": "none"}, "notes_on_the_results": {"notes": ["On their own k-mesh, these sums have 0.24 states per eV and atom at the Fermi level."]}, "run_times": {"this_property": ["r²SCAN single point with band energies, 3 runs (6 atoms, 8×8×8 k-mesh): from 9 s (bands at 45 k-points) to 34 s (bands at 320 k-points) on 4 vCPUs, summing to 55 s.", "BoltzTraP2, band interpolation and Boltzmann transport, 2 runs (6 atoms, 6 bands): 6 s (45 irreducible k-points) and 7 s (84 irreducible k-points) on 4 vCPUs (AMD EPYC).", "Together these used 4.5 vCPU-minutes."]}}